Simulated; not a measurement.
{"formula": "AlF3", "space_group": "Cmcm", "property": "point defect", "of": {"defect": "Cl on F's site", "site": ["F", "16h", 0.1841, 0.1051, 0.5313]}, "method": {"name": "r²SCAN supercell at one k-point, searched from several starting structures in PBEsol, corrected for its size, and set against HSE06's band edges", "program": "VASP 6.6.1, with our DFT code for the band edges and the permittivity, and pydefect 0.10.1 for the correction", "known_error": "This sort of defect wasn't checked systematically, but donors' levels deeper than 0.1 eV were 0.4 eV from measured ones on average, and anion vacancies' 0.6 eV; formation energies were 0.5 eV off for Schottky and Frenkel pairs, nearly all in halides, and a like calculation of neutral oxygen vacancies was 0.8 eV off."}, "notes": ["The remaining notes are on the crystal's structure and ground state.", "A real form can lie above another if it is made at high pressure or temperature. DFT can also misrank two forms, as r²SCAN puts rutile above anatase, and hcp Co above bcc.", "The gap of a halide in r²SCAN is typically 25 to 35% too narrow, by our tests."], "structure": {"cell": {"a": 6.927, "b": 11.936, "c": 7.083}, "sites": [["Al", "4a", 0, 0, 0], ["Al", "8d", 0.25, 0.25, 0], ["F", "4c", 0, 0.0274, 0.25], ["F", "8f", 0, 0.2861, 0.0355], ["F", "8g", 0.2223, 0.7269, 0.25], ["F", "16h", 0.1841, 0.1051, 0.5313]], "relaxed_in": "r²SCAN", "starting_structure": "a measured one from the Crystallography Open Database"}, "values": {"host_band_gap_eV": 10.26, "stable_charges": [2, 1, 0], "transition_levels": [{"charges": "+2/+1", "above_valence_band_eV": 1.26, "below_conduction_band_eV": 9.0}, {"charges": "+1/0", "above_valence_band_eV": 2.36, "below_conduction_band_eV": 7.9}], "formation_energy_with_fermi_level_at_valence_band_top_eV": {"+2": -2.75, "+1": -1.5, "0": 0.86}, "formation_energy_with_fermi_level_in_mid_gap_eV": 0.86, "growth_for_these_energies": {"favours_the_defect": "most", "chemical_potentials_from_elements_at_0_K_eV": {"Cl": -2.38, "F": -5.15}, "in_equilibrium_with": ["solid AlCl₃ from the Materials Project"]}, "unpaired_electrons": {"+2": 0, "+1": 1, "0": 0}, "capture_of_a_carrier": {"charge_before": 1, "captures": "electron", "zero_phonon_line_eV": 7.9, "relaxation_energy_eV": 2.94, "mean_phonon_energy_meV": 44, "huang_rhys_factor": 66.7, "classical_barrier_to_nonradiative_capture_eV": 2.09, "emission_peak_if_radiative_eV": 4.96, "emission_width_at_300_K_eV": 1.02}}, "ground_state": {"method": "r²SCAN", "program": "our DFT code", "energy_above_hull_meV_per_atom": 8, "magnetic_order": "none"}, "notes_on_the_results": {"notes": ["Charges from +2 to −2 were calculated, in a supercell of 72 atoms whose images lie 9.9 Å apart. There, at one mean-value k-point, away from Γ, VASP relaxed 16 defect structures with PBEsol, and then, with r²SCAN, the best at each charge that the defect held. A relaxation stops, often at its first step in the second functional, once it is predicted to gain under 4 meV more in the first or 8 meV in the second, and that gain is counted. One that runs out of steps may have up to 50 meV left. The size correction (after Kumagai and Oba) uses a static permittivity of 4.1 to 4.3 by axis. Of three sites it is on the one that is lowest at a charge of 0, by 0.24 and 0.68 eV in PBEsol. Its other charges were started only there, and on another site its levels may differ. Of the four sites that F has, only three were calculated.", "Aligned by the mean electrostatic potential, HSE06's valence-band top lies 1.17 eV below r²SCAN's, and its conduction-band bottom 0.16 eV above r²SCAN's, whose gap is 8.92 eV with the supercell's settings. Unless it is said below, a deep level stays put while those edges move, so its depth changes by that edge's shift.", "At a charge of 0, it has 2 Al at 2.22 Å and 2 F at 2.56 to 2.59 Å, where F had 2 Al at 1.80 Å and 2 F at 2.55 Å, and lies 0.7 Å off the site. At a charge of +1, with one unpaired electron and 77% of the atoms' spin on one Cl, it has 2 F at 2.39 Å and 2 Al at 2.80 Å, where F had 2 Al at 1.80 Å and 2 F at 2.55 Å, and lies 1.4 Å off the site. At a charge of +2, it has 2 F at 1.92 to 1.95 Å, where F had 2 Al at 1.80 Å (of which 2 Al are now 2.90 Å away), and lies 1.5 Å off the site.", "At a charge of +1 the defect can capture an electron from the conduction-band bottom, which frees 7.90 eV. The atoms then move, by 4.9 amu^½ Å in mass-weighted distance, and give 2.94 eV to phonons, so the emission peaks at 4.96 eV. Of that relaxation, 0.62 eV is the correction for the cell's size, mostly for the ions' polarisation beyond it. The motion and its forces are only those within the cell. By the forces that set off that motion, the phonons' mean energy is 44 meV, and so the Huang–Rhys factor is 67. That makes the band 0.85 eV wide at half its height in the cold, and 1.02 eV at 300 K. The two states' parabolas cross 2.1 eV up, which is the classical barrier to capture without light. Any error in HSE06's gap passes into these energies. Stiff modes rule the phonons' mean energy, so the Huang–Rhys factor is a lower bound. In our tests in GaN, this method's emission peaks were 0.15 to 0.9 eV too low.", "Cl₂ and F₂ are taken as no richer than at 1000 K and 1 bar, and all else is at 0 K. With the Fermi level less than 1.50 eV above the valence-band top its energy is below zero, so it would form until it had pushed the Fermi level back.", "The size correction reaches 2.0 eV, so the energy at a charge of +2 is less sure. By this method, the last hole at a charge of +2 is bound hardly more deeply, if at all, than one that traps itself in the perfect crystal, which gains 1.66 eV with its self-interaction avoided. So it may belong or pass to the host, and that charge may not be stable. An electron that might trap itself beside it wasn't sought. Only the nearest neighbours are listed, so longer bonds may be left out. HSE06 often makes so wide a gap too narrow, by a few tenths of an eV or, in the widest, by over 2 eV, so levels may lie further from one edge or both than is given, and one just inside the true gap may be missed. The edges' error also passes into the formation energies of charged states, and of those with a shallow or localised carrier.", "The remaining notes are on the crystal's structure and ground state.", "The crystal lies 8 meV per atom above another structure of this formula, a measured one (COD 1000467) in space group R-3c."]}, "run_times": {"this_property": ["Our DFT code, r²SCAN single point (24 atoms, 36 k-points): 9 s on 4 vCPUs (AMD EPYC).", "Our DFT code, HSE06 single point with band energies (24 atoms, 3×3×3 k-mesh, bands at 1 k-point): 30 s on 16 vCPUs (AMD EPYC).", "Our DFT code, r²SCAN single point with band energies (24 atoms, 84 k-points, bands at 4 k-points): 16 s on 4 vCPUs (AMD EPYC).", "Our DFT code, r²SCAN DFPT Γ-point phonons, permittivity and Born charges with their ground state (24 atoms, 36 k-points, further k-points of its own for the field's response): 34 s on 16 vCPUs (AMD EPYC).", "pydefect, finite-size charge corrections, 15 runs: 2 to 5 s each on 4 vCPUs (AMD EPYC), summing to 49 s.", "Its runs, timed or not, include those on the perfect crystal, and any on an element, but not those behind its hull of competing phases."]}}